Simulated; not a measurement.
{"formula": "PrB6", "space_group": "Pm-3m", "property": "orbital make-up of the electronic states", "method": {"name": "r²SCAN, with Löwdin's projections of the states", "program": "our DFT code", "known_error": "In our tests on 61 crystals, our DFT code and VASP agreed within 0.05 eV on a centre and 1 point on a share nine times in ten, but another choice of orbitals often changes a share by 10 to 60% of itself, and typically moves a centre by 0.1 eV, or by 0.3 for an early metal's d and 0.7 for a metal's p."}, "notes": ["Our DFT code projects the states on free atoms' orbitals, made orthogonal by Löwdin's method, and our own script averages over energy, so counts and shares are approximate.", "A shell's centre is the mean energy of the middle 80% of its filled states, over all its element's atoms, and its marks are the means around their 10% and 90% points. Its count includes its share of the bonds, so a formally empty shell has one too.", "Energies are from the Fermi level, and states are counted down to −17 eV. A shell may have gaps between its marks, so its centre is a mean and needn't be a level. Weight in a distant band can pull a mark far out, and the centre too.", "Densities of states are of both spins, and are converged to about 5%, except beside narrow peaks and in dips. Those at the Fermi level are averaged over about 0.1 eV, so beside a steep edge they take in its tail.", "The rest of the states lies in shells that aren't named, such as most elements' outer s, or in no orbital, as between the atoms. Most metals' empty p shells aren't projected on, so their neighbours' counts and shares take in part of that weight.", "The d shell of Pr is wide enough to take in part of the neighbours' states, so its weight in the filled states and at the Fermi level can be too high.", "The remaining notes are on the crystal's structure and ground state.", "Pr is calculated as trivalent, with its 4f electrons held in the core, so their moment and levels are left out. Its PAW file is pslibrary's, regenerated with an added f projector that was set by agreement with VASP."], "values": {"filled_shells": {"Pr 5d": {"electrons_per_atom": 1.7, "centre_eV": -4.67, "lower_mark_eV": -10.1, "upper_mark_eV": -0.5}, "B 2p": {"electrons_per_atom": 2.4, "centre_eV": -6.02, "lower_mark_eV": -12.2, "upper_mark_eV": -2.9}}, "states_at_the_fermi_level_per_eV_per_atom": 0.1, "mean_states_per_eV_per_atom_in_ranges_from_the_fermi_level": {"−1.5 to 0 eV": 0.075, "−0.3 to 0 eV": 0.11, "0 to 0.3 eV": 0.1, "0 to 1.5 eV": 0.17}, "shares_at_the_fermi_level_percent": {"Pr 5d": 48, "B 2p": 47, "the rest": 5}, "states_at_the_fermi_level_per_eV_per_atom_of_its_element": {"Pr 5d": 0.34, "B 2p": 0.056}}, "structure": {"cell": {"a": 4.141}, "sites": [["Pr", "1a", 0, 0, 0], ["B", "6f", 0.2001, 0.5, 0.5]], "relaxed_in": "r²SCAN", "starting_structure": "a measured one from the Crystallography Open Database"}, "ground_state": {"method": "r²SCAN", "program": "our DFT code", "energy_above_hull_meV_per_atom": 0, "magnetic_order_without_4f_moments": "none"}, "notes_on_the_results": {"notes": ["Within 1.5 eV of the Fermi level the density of states, per eV and atom and averaged over about 0.1 eV, is highest (0.36) at +1.45 eV. Within 1.5 eV of the Fermi level it is lowest (0.047) at the lower end of that range."]}, "run_times": {"this_property": ["Our DFT code, r²SCAN single point with density of states (7 atoms, 9×9×9 k-mesh, 16×16×16 k-mesh for the density of states): 6 s on 4 vCPUs (AMD EPYC)."]}}